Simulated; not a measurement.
{"material": "amorphous Hf₀.₇Ti₀.₃O₂ on 4H-SiC", "family": "amorphous insulators on GaN and silicon carbide", "design": {"channel": "4H-SiC", "host": "Hf", "guest": "Ti", "share": 0.3, "nitrogen": 0}, "what": "one periodic stack of amorphous Hf₀.₇Ti₀.₃O₂ and 4H-SiC(0001), with two interfaces", "formula": "Hf21Ti9C120H24O72Si120", "method": "Quenched from the melt with the learned potential PET-MAD, and partly relaxed in r²SCAN with the channel's inner planes held. The barriers use this stack's line-up, HSE06 edges for the channel, and dielectric-dependent PBE0 edges for the vibrating glass. The channel is two mirrored halves, whose backs are capped with hydrogen and face each other across a gap.", "check_against_measurements": {"summary": "Barriers for holes were compared with 18 photoemission values from three groups, mostly of simple oxides on GaN. A change of insulator within one group's values was 0.63 eV off, against 1.03 eV for predicting no change, but among the metal oxides alone it was hardly better than predicting no change. Barriers for electrons failed the same check (1.6 eV off, no better than no change), and oxynitrides, the interface's own dipole and the other properties are unchecked.", "properties": {"barrier for holes": {"bar": "missed, with an error in a change of 0.63 eV, where 0.5 was allowed and predicting no change gives 1.03", "least_change_taken_as_resolved": "0.65 eV"}}, "failed": {"barrier for electrons": "an error in a change of 1.63 eV, against a bar of 0.50 and 1.60 for predicting no change"}}, "caveats": ["The hybrid's gaps of these glasses can miss those of real films by about 2 eV either way. Silica's is 9.9 eV against a measured 8.9 (Afanas'ev and Stesmans, 2000), and MgO's barriers on GaN are 2.3 eV for holes and 0.1 for electrons, against a measured 1.2 and 2.8 (Supardan and colleagues, 2019)."], "caution": "Some of these results are doubtful; see the notes after them.", "against_photoemission": "This very pair wasn't compared. In the check's HfO₂ on 4H-SiC, the insulator's conduction edge over the channel's valence edge is 0.23 eV above one group's measured value, and the barrier for holes is 0.57 eV above one group's measured value. This design may miss by another amount.", "quench_ps": 13.8, "barriers_ev": {"electrons": 0.066, "holes": 2.082}, "r2scan_gap_at_one_k_point_ev": 1.676, "largest_force_left_ev_angstrom": 0.098, "structure_from_learned_potential": {"lattice_angstrom": [[9.228, 5.328, 0.0], [-9.228, 5.328, 0.0], [0.0, 0.0, 43.325]], "sites_fractional": [["Si", 0.0007, 0.5045, 0.633], ["Si", 0.1661, 0.8361, 0.6325], ["Si", 0.9989, 0.0007, 0.6314], ["Si", 0.1626, 0.3344, 0.6339], ["Si", 0.3358, 0.6678, 0.6342], ["Si", 0.3325, 0.1662, 0.6327], ["Si", 0.5009, 0.4994, 0.6321], ["Si", 0.6689, 0.8342, 0.6324], ["Si", 0.5009, 0.0007, 0.633], ["Si", 0.6645, 0.3299, 0.6326], ["Si", 0.8334, 0.6675, 0.6323], ["Si", 0.8335, 0.1696, 0.6322], ["C", 0.1693, 0.6696, 0.619], ["C", 0.3332, 0.0003, 0.6181], ["C", 0.1664, 0.1683, 0.6187], ["C", 0.3326, 0.4998, 0.6192], ["C", 0.501, 0.8333, 0.619], ["C", 0.4986, 0.3321, 0.618], ["C", 0.6672, 0.6668, 0.6179], ["C", 0.8336, 0.0017, 0.6178], ["C", 0.6663, 0.1658, 0.6175], ["C", 0.8321, 0.5, 0.6187], ["C", 0.9993, 0.834, 0.6174], ["C", 0.9997, 0.3375, 0.6181], ["Si", 0.1674, 0.6672, 0.5749], ["Si", 0.3333, 0.0001, 0.5746], ["Si", 0.1668, 0.1672, 0.5747], ["Si", 0.3328, 0.4999, 0.5751], ["Si", 0.5, 0.8333, 0.5749], ["Si", 0.4995, 0.3328, 0.5745], ["Si", 0.6669, 0.6667, 0.5744], ["Si", 0.8332, 0.0003, 0.5743], ["Si", 0.6665, 0.1665, 0.5744], ["Si", 0.8331, 0.4997, 0.5747], ["Si", 0.9998, 0.8334, 0.5742], ["Si", 1.0, 0.3344, 0.5747], ["C", 0.1667, 0.5, 0.56], ["C", 0.3333, 0.8333, 0.56], ["C", 0.1667, 1.0, 0.56], ["C", 0.3333, 0.3333, 0.56], ["C", 0.5, 0.6667, 0.56], ["C", 0.5, 0.1667, 0.56], ["C", 0.6667, 0.5, 0.56], ["C", 0.8333, 0.8333, 0.56], ["C", 0.6667, 1.0, 0.56], ["C", 0.8333, 0.3333, 0.56], ["C", 0.0, 0.6667, 0.56], ["C", 0.0, 0.1667, 0.56], ["Si", 0.1667, 0.5, 0.5163], ["Si", 0.3333, 0.8333, 0.5163], ["Si", 0.1667, 1.0, 0.5163], ["Si", 0.3333, 0.3333, 0.5163], ["Si", 0.5, 0.6667, 0.5163], ["Si", 0.5, 0.1667, 0.5163], ["Si", 0.6667, 0.5, 0.5163], ["Si", 0.8333, 0.8333, 0.5163], ["Si", 0.6667, 1.0, 0.5163], ["Si", 0.8333, 0.3333, 0.5163], ["Si", 0.0, 0.6667, 0.5163], ["Si", 0.0, 0.1667, 0.5163], ["C", 0.1667, 0.6667, 0.5017], ["C", 0.3333, 0.0, 0.5017], ["C", 0.1667, 0.1667, 0.5017], ["C", 0.3333, 0.5, 0.5017], ["C", 0.5, 0.8333, 0.5017], ["C", 0.5, 0.3333, 0.5017], ["C", 0.6667, 0.6667, 0.5017], ["C", 0.8333, 0.0, 0.5017], ["C", 0.6667, 0.1667, 0.5017], ["C", 0.8333, 0.5, 0.5017], ["C", 0.0, 0.8333, 0.5017], ["C", 0.0, 0.3333, 0.5017], ["Si", 0.1667, 0.6667, 0.4582], ["Si", 0.3333, 0.0, 0.4582], ["Si", 0.1667, 0.1667, 0.4582], ["Si", 0.3333, 0.5, 0.4582], ["Si", 0.5, 0.8333, 0.4582], ["Si", 0.5, 0.3333, 0.4582], ["Si", 0.6667, 0.6667, 0.4582], ["Si", 0.8333, 0.0, 0.4582], ["Si", 0.6667, 0.1667, 0.4582], ["Si", 0.8333, 0.5, 0.4582], ["Si", 0.0, 0.8333, 0.4582], ["Si", 0.0, 0.3333, 0.4582], ["C", 1.0, 0.5, 0.4438], ["C", 0.1667, 0.8333, 0.4438], ["C", 0.0, 0.0, 0.4438], ["C", 0.1667, 0.3333, 0.4438], ["C", 0.3333, 0.6667, 0.4438], ["C", 0.3333, 0.1667, 0.4438], ["C", 0.5, 0.5, 0.4438], ["C", 0.6667, 0.8333, 0.4438], ["C", 0.5, 1.0, 0.4438], ["C", 0.6667, 0.3333, 0.4438], ["C", 0.8333, 0.6667, 0.4438], ["C", 0.8333, 0.1667, 0.4438], ["Si", 1.0, 0.5, 0.4001], ["Si", 0.1667, 0.8333, 0.4001], ["Si", 0.0, 0.0, 0.4001], ["Si", 0.1667, 0.3333, 0.4001], ["Si", 0.3333, 0.6667, 0.4001], ["Si", 0.3333, 0.1667, 0.4001], ["Si", 0.5, 0.5, 0.4001], ["Si", 0.6667, 0.8333, 0.4001], ["Si", 0.5, 1.0, 0.4001], ["Si", 0.6667, 0.3333, 0.4001], ["Si", 0.8333, 0.6667, 0.4001], ["Si", 0.8333, 0.1667, 0.4001], ["C", 0.1667, 0.6667, 0.3855], ["C", 0.3333, 0.0, 0.3855], ["C", 0.1667, 0.1667, 0.3855], ["C", 0.3333, 0.5, 0.3855], ["C", 0.5, 0.8333, 0.3855], ["C", 0.5, 0.3333, 0.3855], ["C", 0.6667, 0.6667, 0.3855], ["C", 0.8333, 0.0, 0.3855], ["C", 0.6667, 0.1667, 0.3855], ["C", 0.8333, 0.5, 0.3855], ["C", 0.0, 0.8333, 0.3855], ["C", 0.0, 0.3333, 0.3855], ["H", 0.1667, 0.6667, 0.3608], ["H", 0.3333, 0.0, 0.3608], ["H", 0.1667, 0.1667, 0.3608], ["H", 0.3333, 0.5, 0.3608], ["H", 0.5, 0.8333, 0.3608], ["H", 0.5, 0.3333, 0.3608], ["H", 0.6667, 0.6667, 0.3608], ["H", 0.8333, 0.0, 0.3608], ["H", 0.6667, 0.1667, 0.3608], ["H", 0.8333, 0.5, 0.3608], ["H", 0.0, 0.8333, 0.3608], ["H", 0.0, 0.3333, 0.3608], ["Si", 0.9998, 0.5019, 0.0003], ["Si", 0.1652, 0.8337, 0.0005], ["Si", 0.999, 0.9996, 0.0012], ["Si", 0.1652, 0.3324, 0.9965], ["Si", 0.3364, 0.6683, 0.9997], ["Si", 0.329, 0.1649, 0.0009], ["Si", 0.4978, 0.5009, 0.9995], ["Si", 0.6647, 0.833, 0.0008], ["Si", 0.499, 0.0003, 0.9991], ["Si", 0.6667, 0.3318, 0.9997], ["Si", 0.8328, 0.6676, 0.0008], ["Si", 0.833, 0.1675, 0.0006], ["C", 0.1678, 0.668, 0.0137], ["C", 0.3324, 0.9992, 0.0144], ["C", 0.1643, 0.168, 0.0144], ["C", 0.3305, 0.4984, 0.0137], ["C", 0.5001, 0.8355, 0.0146], ["C", 0.4987, 0.3332, 0.0132], ["C", 0.6655, 0.6662, 0.0146], ["C", 0.8323, 0.9997, 0.0146], ["C", 0.6646, 0.1651, 0.0147], ["C", 0.8326, 0.5006, 0.0147], ["C", 0.9999, 0.8335, 0.0154], ["C", 0.0015, 0.3353, 0.0138], ["Si", 0.1669, 0.6668, 0.0579], ["Si", 0.3333, 0.9996, 0.0581], ["Si", 0.1662, 0.1676, 0.058], ["Si", 0.3323, 0.4992, 0.0575], ["Si", 0.5001, 0.8339, 0.0581], ["Si", 0.4998, 0.3335, 0.0576], ["Si", 0.6663, 0.6663, 0.0582], ["Si", 0.8331, 1.0, 0.0582], ["Si", 0.666, 0.1661, 0.058], ["Si", 0.8332, 0.4999, 0.0581], ["Si", 0.0001, 0.8333, 0.0586], ["Si", 0.001, 0.334, 0.0576], ["C", 0.1667, 0.5, 0.0725], ["C", 0.3333, 0.8333, 0.0725], ["C", 0.1667, 1.0, 0.0725], ["C", 0.3333, 0.3333, 0.0725], ["C", 0.5, 0.6667, 0.0725], ["C", 0.5, 0.1667, 0.0725], ["C", 0.6667, 0.5, 0.0725], ["C", 0.8333, 0.8333, 0.0725], ["C", 0.6667, 1.0, 0.0725], ["C", 0.8333, 0.3333, 0.0725], ["C", 0.0, 0.6667, 0.0725], ["C", 0.0, 0.1667, 0.0725], ["Si", 0.1667, 0.5, 0.1162], ["Si", 0.3333, 0.8333, 0.1162], ["Si", 0.1667, 1.0, 0.1162], ["Si", 0.3333, 0.3333, 0.1162], ["Si", 0.5, 0.6667, 0.1162], ["Si", 0.5, 0.1667, 0.1162], ["Si", 0.6667, 0.5, 0.1162], ["Si", 0.8333, 0.8333, 0.1162], ["Si", 0.6667, 1.0, 0.1162], ["Si", 0.8333, 0.3333, 0.1162], ["Si", 0.0, 0.6667, 0.1162], ["Si", 0.0, 0.1667, 0.1162], ["C", 0.1667, 0.6667, 0.1308], ["C", 0.3333, 0.0, 0.1308], ["C", 0.1667, 0.1667, 0.1308], ["C", 0.3333, 0.5, 0.1308], ["C", 0.5, 0.8333, 0.1308], ["C", 0.5, 0.3333, 0.1308], ["C", 0.6667, 0.6667, 0.1308], ["C", 0.8333, 0.0, 0.1308], ["C", 0.6667, 0.1667, 0.1308], ["C", 0.8333, 0.5, 0.1308], ["C", 0.0, 0.8333, 0.1308], ["C", 0.0, 0.3333, 0.1308], ["Si", 0.1667, 0.6667, 0.1744], ["Si", 0.3333, 0.0, 0.1744], ["Si", 0.1667, 0.1667, 0.1744], ["Si", 0.3333, 0.5, 0.1744], ["Si", 0.5, 0.8333, 0.1744], ["Si", 0.5, 0.3333, 0.1744], ["Si", 0.6667, 0.6667, 0.1744], ["Si", 0.8333, 0.0, 0.1744], ["Si", 0.6667, 0.1667, 0.1744], ["Si", 0.8333, 0.5, 0.1744], ["Si", 0.0, 0.8333, 0.1744], ["Si", 0.0, 0.3333, 0.1744], ["C", 1.0, 0.5, 0.1888], ["C", 0.1667, 0.8333, 0.1888], ["C", 0.0, 0.0, 0.1888], ["C", 0.1667, 0.3333, 0.1888], ["C", 0.3333, 0.6667, 0.1888], ["C", 0.3333, 0.1667, 0.1888], ["C", 0.5, 0.5, 0.1888], ["C", 0.6667, 0.8333, 0.1888], ["C", 0.5, 1.0, 0.1888], ["C", 0.6667, 0.3333, 0.1888], ["C", 0.8333, 0.6667, 0.1888], ["C", 0.8333, 0.1667, 0.1888], ["Si", 1.0, 0.5, 0.2325], ["Si", 0.1667, 0.8333, 0.2325], ["Si", 0.0, 0.0, 0.2325], ["Si", 0.1667, 0.3333, 0.2325], ["Si", 0.3333, 0.6667, 0.2325], ["Si", 0.3333, 0.1667, 0.2325], ["Si", 0.5, 0.5, 0.2325], ["Si", 0.6667, 0.8333, 0.2325], ["Si", 0.5, 1.0, 0.2325], ["Si", 0.6667, 0.3333, 0.2325], ["Si", 0.8333, 0.6667, 0.2325], ["Si", 0.8333, 0.1667, 0.2325], ["C", 0.1667, 0.6667, 0.247], ["C", 0.3333, 0.0, 0.247], ["C", 0.1667, 0.1667, 0.247], ["C", 0.3333, 0.5, 0.247], ["C", 0.5, 0.8333, 0.247], ["C", 0.5, 0.3333, 0.247], ["C", 0.6667, 0.6667, 0.247], ["C", 0.8333, 0.0, 0.247], ["C", 0.6667, 0.1667, 0.247], ["C", 0.8333, 0.5, 0.247], ["C", 0.0, 0.8333, 0.247], ["C", 0.0, 0.3333, 0.247], ["H", 0.1667, 0.6667, 0.2717], ["H", 0.3333, 0.0, 0.2717], ["H", 0.1667, 0.1667, 0.2717], ["H", 0.3333, 0.5, 0.2717], ["H", 0.5, 0.8333, 0.2717], ["H", 0.5, 0.3333, 0.2717], ["H", 0.6667, 0.6667, 0.2717], ["H", 0.8333, 0.0, 0.2717], ["H", 0.6667, 0.1667, 0.2717], ["H", 0.8333, 0.5, 0.2717], ["H", 0.0, 0.8333, 0.2717], ["H", 0.0, 0.3333, 0.2717], ["O", 0.0044, 0.5324, 0.6711], ["O", 0.0167, 0.684, 0.7789], ["O", 0.9839, 0.8226, 0.9154], ["Hf", 0.8224, 0.8615, 0.9327], ["Ti", 0.8235, 0.8611, 0.6988], ["Hf", 0.9813, 0.224, 0.7034], ["O", 0.884, 0.3734, 0.7889], ["O", 0.2832, 0.9365, 0.7894], ["O", 0.971, 0.2275, 0.8379], ["O", 0.2992, 0.0113, 0.7199], ["O", 0.1448, 0.1684, 0.7199], ["O", 0.5784, 0.1971, 0.7937], ["O", 0.9787, 0.2956, 0.9049], ["O", 0.1806, 0.7012, 0.7257], ["O", 0.6497, 0.3136, 0.6697], ["O", 0.3337, 0.053, 0.9076], ["Ti", 1.0, 0.676, 0.694], ["Hf", 0.2425, 0.1264, 0.8675], ["O", 0.9923, 0.5106, 0.9619], ["O", 0.357, 0.6779, 0.9625], ["O", 0.379, 0.4511, 0.7929], ["Hf", 0.0136, 0.5012, 0.7539], ["O", 0.8453, 0.682, 0.9627], ["Hf", 0.841, 0.6858, 0.7611], ["O", 0.8712, 0.3965, 0.8567], ["Hf", 0.5011, 0.3473, 0.7976], ["Ti", 0.1528, 0.0216, 0.6999], ["O", 0.9274, 0.8642, 0.7901], ["Hf", 0.3157, 0.6134, 0.7158], ["O", 0.1051, 0.6755, 0.8986], ["Ti", 0.57, 0.5058, 0.7091], ["O", 0.3291, 0.1537, 0.6712], ["O", 0.826, 0.6941, 0.8545], ["O", 0.8064, 0.9781, 0.9], ["Hf", 0.5048, 0.1599, 0.6985], ["O", 0.5613, 0.3481, 0.7233], ["Ti", 0.176, 0.0132, 0.9368], ["O", 0.675, 0.1588, 0.909], ["O", 0.4191, 0.2169, 0.8378], ["Ti", 0.1626, 0.3223, 0.913], ["O", 0.2372, 0.5581, 0.8452], ["O", 0.8899, 0.5678, 0.7284], ["Hf", 0.7257, 0.1816, 0.7659], ["O", 0.8415, 0.5109, 0.9153], ["O", 0.5132, 0.5019, 0.6698], ["Hf", 0.2451, 0.3164, 0.7571], ["Hf", 0.3424, 0.8918, 0.7496], ["O", 0.6863, 0.8339, 0.67], ["O", 0.0693, 0.2184, 0.7812], ["Hf", 0.6946, 0.7685, 0.8632], ["O", 0.4086, 0.4932, 0.7279], ["O", 0.6789, 0.3266, 0.9626], ["O", 0.4087, 0.7424, 0.7551], ["O", 0.7102, 0.6923, 0.7252], ["Hf", 0.9128, 0.5853, 0.8724], ["O", 0.0694, 0.6663, 0.8381], ["O", 0.6634, 0.8263, 0.9629], ["O", 0.1669, 0.5367, 0.7877], ["O", 0.3555, 0.2227, 0.7684], ["O", 0.5461, 0.0601, 0.7372], ["O", 0.1626, 0.3243, 0.9587], ["O", 0.87, 0.2939, 0.7318], ["O", 0.8419, 0.1766, 0.6695], ["Hf", 0.028, 0.4289, 0.8252], ["Hf", 0.4627, 0.0441, 0.8265], ["O", 0.1262, 0.1125, 0.9111], ["O", 0.1488, 0.8391, 0.6706], ["O", 0.408, 0.826, 0.8263], ["Hf", 0.8287, 0.3206, 0.9357], ["O", 0.4951, 0.5136, 0.9617], ["O", 0.1395, 0.4274, 0.7295], ["O", 0.9959, 0.989, 0.9631], ["Hf", 0.9321, 0.0524, 0.807], ["Hf", 0.8117, 0.1365, 0.8716], ["O", 0.263, 0.9308, 0.8517], ["O", 0.8369, 0.1763, 0.9634], ["O", 0.7614, 0.0424, 0.7847], ["O", 0.3416, 0.6677, 0.6722], ["O", 0.144, 0.3301, 0.6711], ["Ti", 0.9932, 0.674, 0.9367], ["O", 0.8462, 0.6773, 0.6708], ["O", 0.3035, 0.1427, 0.9636], ["O", 0.4989, 0.0085, 0.6703], ["Ti", 0.4856, 0.0177, 0.9191], ["O", 0.9974, 0.9982, 0.67], ["O", 0.6265, 0.0926, 0.8519], ["Ti", 0.4637, 0.6299, 0.9359], ["O", 0.0906, 0.0227, 0.8347], ["O", 0.6365, 0.7002, 0.9085], ["Hf", 0.2702, 0.745, 0.8665], ["O", 0.7881, 0.9612, 0.8432], ["O", 0.5388, 0.6594, 0.8351], ["Hf", 0.3772, 0.6349, 0.8073], ["O", 0.1514, 0.8318, 0.9617], ["O", 0.4899, 0.9984, 0.9608], ["O", 0.3126, 0.5158, 0.9124], ["O", 0.2393, 0.3045, 0.8749], ["O", 0.8514, 0.0141, 0.7191], ["Hf", 0.0944, 0.8436, 0.8132], ["O", 0.6831, 0.5237, 0.783], ["O", 0.9976, 0.8514, 0.7182], ["O", 0.431, 0.8499, 0.8987]]}, "structure_after_r2scan": {"lattice_angstrom": [[9.228, 5.328, 0.0], [-9.228, 5.328, 0.0], [0.0, 0.0, 43.325]], "sites_fractional": [["Si", 0.0007, 0.5042, 0.6328], ["Si", 0.1664, 0.8361, 0.6322], ["Si", 0.9991, 0.0007, 0.6312], ["Si", 0.1635, 0.3347, 0.6339], ["Si", 0.3361, 0.6676, 0.634], ["Si", 0.3327, 0.1662, 0.6325], ["Si", 0.5015, 0.4994, 0.6322], ["Si", 0.6694, 0.8343, 0.6324], ["Si", 0.5011, 0.0006, 0.6328], ["Si", 0.6648, 0.3296, 0.6324], ["Si", 0.8338, 0.6676, 0.632], ["Si", 0.8339, 0.1694, 0.6322], ["C", 0.1695, 0.6695, 0.619], ["C", 0.3335, 0.0004, 0.6181], ["C", 0.1667, 0.1684, 0.6188], ["C", 0.3334, 0.4998, 0.6193], ["C", 0.5014, 0.8335, 0.6191], ["C", 0.4989, 0.3323, 0.618], ["C", 0.6674, 0.6668, 0.618], ["C", 0.8339, 0.0018, 0.6178], ["C", 0.6668, 0.1656, 0.6175], ["C", 0.8321, 0.4997, 0.6186], ["C", 0.9995, 0.8342, 0.6174], ["C", 0.0002, 0.3374, 0.6182], ["Si", 0.1675, 0.6671, 0.5749], ["Si", 0.3333, 0.9999, 0.5745], ["Si", 0.1669, 0.1672, 0.5747], ["Si", 0.333, 0.4998, 0.5751], ["Si", 0.5002, 0.8333, 0.5749], ["Si", 0.4994, 0.3328, 0.5745], ["Si", 0.6668, 0.6666, 0.5744], ["Si", 0.8332, 0.0002, 0.5743], ["Si", 0.6667, 0.1663, 0.5744], ["Si", 0.8329, 0.4996, 0.5747], ["Si", 0.9998, 0.8334, 0.5741], ["Si", 0.0, 0.3344, 0.5747], ["C", 0.1667, 0.5, 0.56], ["C", 0.3333, 0.8333, 0.56], ["C", 0.1667, 1.0, 0.56], ["C", 0.3333, 0.3333, 0.56], ["C", 0.5, 0.6667, 0.56], ["C", 0.5, 0.1667, 0.56], ["C", 0.6667, 0.5, 0.56], ["C", 0.8333, 0.8333, 0.56], ["C", 0.6667, 1.0, 0.56], ["C", 0.8333, 0.3333, 0.56], ["C", 0.0, 0.6667, 0.56], ["C", 0.0, 0.1667, 0.56], ["Si", 0.1667, 0.5, 0.5163], ["Si", 0.3333, 0.8333, 0.5163], ["Si", 0.1667, 1.0, 0.5163], ["Si", 0.3333, 0.3333, 0.5163], ["Si", 0.5, 0.6667, 0.5163], ["Si", 0.5, 0.1667, 0.5163], ["Si", 0.6667, 0.5, 0.5163], ["Si", 0.8333, 0.8333, 0.5163], ["Si", 0.6667, 1.0, 0.5163], ["Si", 0.8333, 0.3333, 0.5163], ["Si", 0.0, 0.6667, 0.5163], ["Si", 0.0, 0.1667, 0.5163], ["C", 0.1667, 0.6667, 0.5017], ["C", 0.3333, 0.0, 0.5017], ["C", 0.1667, 0.1667, 0.5017], ["C", 0.3333, 0.5, 0.5017], ["C", 0.5, 0.8333, 0.5017], ["C", 0.5, 0.3333, 0.5017], ["C", 0.6667, 0.6667, 0.5017], ["C", 0.8333, 0.0, 0.5017], ["C", 0.6667, 0.1667, 0.5017], ["C", 0.8333, 0.5, 0.5017], ["C", 0.0, 0.8333, 0.5017], ["C", 0.0, 0.3333, 0.5017], ["Si", 0.1667, 0.6667, 0.4582], ["Si", 0.3333, 0.0, 0.4582], ["Si", 0.1667, 0.1667, 0.4582], ["Si", 0.3333, 0.5, 0.4582], ["Si", 0.5, 0.8333, 0.4582], ["Si", 0.5, 0.3333, 0.4582], ["Si", 0.6667, 0.6667, 0.4582], ["Si", 0.8333, 0.0, 0.4582], ["Si", 0.6667, 0.1667, 0.4582], ["Si", 0.8333, 0.5, 0.4582], ["Si", 0.0, 0.8333, 0.4582], ["Si", 0.0, 0.3333, 0.4582], ["C", 1.0, 0.5, 0.4438], ["C", 0.1667, 0.8333, 0.4438], ["C", 0.0, 0.0, 0.4438], ["C", 0.1667, 0.3333, 0.4438], ["C", 0.3333, 0.6667, 0.4438], ["C", 0.3333, 0.1667, 0.4438], ["C", 0.5, 0.5, 0.4438], ["C", 0.6667, 0.8333, 0.4438], ["C", 0.5, 1.0, 0.4438], ["C", 0.6667, 0.3333, 0.4438], ["C", 0.8333, 0.6667, 0.4438], ["C", 0.8333, 0.1667, 0.4438], ["Si", 1.0, 0.5, 0.4001], ["Si", 0.1667, 0.8333, 0.4001], ["Si", 0.0, 0.0, 0.4001], ["Si", 0.1667, 0.3333, 0.4001], ["Si", 0.3333, 0.6667, 0.4001], ["Si", 0.3333, 0.1667, 0.4001], ["Si", 0.5, 0.5, 0.4001], ["Si", 0.6667, 0.8333, 0.4001], ["Si", 0.5, 1.0, 0.4001], ["Si", 0.6667, 0.3333, 0.4001], ["Si", 0.8333, 0.6667, 0.4001], ["Si", 0.8333, 0.1667, 0.4001], ["C", 0.1667, 0.6667, 0.3855], ["C", 0.3333, 0.0, 0.3855], ["C", 0.1667, 0.1667, 0.3855], ["C", 0.3333, 0.5, 0.3855], ["C", 0.5, 0.8333, 0.3855], ["C", 0.5, 0.3333, 0.3855], ["C", 0.6667, 0.6667, 0.3855], ["C", 0.8333, 0.0, 0.3855], ["C", 0.6667, 0.1667, 0.3855], ["C", 0.8333, 0.5, 0.3855], ["C", 0.0, 0.8333, 0.3855], ["C", 0.0, 0.3333, 0.3855], ["H", 0.1667, 0.6667, 0.3608], ["H", 0.3333, 0.0, 0.3608], ["H", 0.1667, 0.1667, 0.3608], ["H", 0.3333, 0.5, 0.3608], ["H", 0.5, 0.8333, 0.3608], ["H", 0.5, 0.3333, 0.3608], ["H", 0.6667, 0.6667, 0.3608], ["H", 0.8333, 0.0, 0.3608], ["H", 0.6667, 0.1667, 0.3608], ["H", 0.8333, 0.5, 0.3608], ["H", 0.0, 0.8333, 0.3608], ["H", 0.0, 0.3333, 0.3608], ["Si", 0.9998, 0.5003, 0.0004], ["Si", 0.1655, 0.8324, 0.0006], ["Si", 0.999, 0.9984, 0.001], ["Si", 0.165, 0.3308, 0.9966], ["Si", 0.3366, 0.6668, 0.9997], ["Si", 0.329, 0.1634, 0.0009], ["Si", 0.4977, 0.499, 0.9997], ["Si", 0.6648, 0.8318, 0.0009], ["Si", 0.499, 0.9989, 0.9994], ["Si", 0.6665, 0.3306, 0.9996], ["Si", 0.8327, 0.6663, 0.0006], ["Si", 0.833, 0.1666, 0.0005], ["C", 0.1681, 0.6667, 0.0136], ["C", 0.3326, 0.9983, 0.0143], ["C", 0.1645, 0.1667, 0.0143], ["C", 0.3307, 0.4971, 0.0137], ["C", 0.5001, 0.8342, 0.0146], ["C", 0.4987, 0.3317, 0.0131], ["C", 0.6655, 0.6648, 0.0145], ["C", 0.8326, 0.999, 0.0144], ["C", 0.6647, 0.1642, 0.0146], ["C", 0.8324, 0.4994, 0.0145], ["C", 0.9997, 0.8323, 0.0152], ["C", 0.0014, 0.3342, 0.0137], ["Si", 0.167, 0.6665, 0.0578], ["Si", 0.3332, 0.9994, 0.0581], ["Si", 0.1661, 0.1672, 0.0579], ["Si", 0.3322, 0.4989, 0.0575], ["Si", 0.5001, 0.8338, 0.0581], ["Si", 0.4997, 0.3331, 0.0576], ["Si", 0.6664, 0.6661, 0.0581], ["Si", 0.8331, 0.9998, 0.0581], ["Si", 0.666, 0.1659, 0.058], ["Si", 0.833, 0.4997, 0.058], ["Si", 0.0, 0.8331, 0.0584], ["Si", 0.0009, 0.3338, 0.0576], ["C", 0.1667, 0.5, 0.0725], ["C", 0.3333, 0.8333, 0.0725], ["C", 0.1667, 1.0, 0.0725], ["C", 0.3333, 0.3333, 0.0725], ["C", 0.5, 0.6667, 0.0725], ["C", 0.5, 0.1667, 0.0725], ["C", 0.6667, 0.5, 0.0725], ["C", 0.8333, 0.8333, 0.0725], ["C", 0.6667, 1.0, 0.0725], ["C", 0.8333, 0.3333, 0.0725], ["C", 0.0, 0.6667, 0.0725], ["C", 0.0, 0.1667, 0.0725], ["Si", 0.1667, 0.5, 0.1162], ["Si", 0.3333, 0.8333, 0.1162], ["Si", 0.1667, 1.0, 0.1162], ["Si", 0.3333, 0.3333, 0.1162], ["Si", 0.5, 0.6667, 0.1162], ["Si", 0.5, 0.1667, 0.1162], ["Si", 0.6667, 0.5, 0.1162], ["Si", 0.8333, 0.8333, 0.1162], ["Si", 0.6667, 1.0, 0.1162], ["Si", 0.8333, 0.3333, 0.1162], ["Si", 0.0, 0.6667, 0.1162], ["Si", 0.0, 0.1667, 0.1162], ["C", 0.1667, 0.6667, 0.1308], ["C", 0.3333, 0.0, 0.1308], ["C", 0.1667, 0.1667, 0.1308], ["C", 0.3333, 0.5, 0.1308], ["C", 0.5, 0.8333, 0.1308], ["C", 0.5, 0.3333, 0.1308], ["C", 0.6667, 0.6667, 0.1308], ["C", 0.8333, 0.0, 0.1308], ["C", 0.6667, 0.1667, 0.1308], ["C", 0.8333, 0.5, 0.1308], ["C", 0.0, 0.8333, 0.1308], ["C", 0.0, 0.3333, 0.1308], ["Si", 0.1667, 0.6667, 0.1744], ["Si", 0.3333, 0.0, 0.1744], ["Si", 0.1667, 0.1667, 0.1744], ["Si", 0.3333, 0.5, 0.1744], ["Si", 0.5, 0.8333, 0.1744], ["Si", 0.5, 0.3333, 0.1744], ["Si", 0.6667, 0.6667, 0.1744], ["Si", 0.8333, 0.0, 0.1744], ["Si", 0.6667, 0.1667, 0.1744], ["Si", 0.8333, 0.5, 0.1744], ["Si", 0.0, 0.8333, 0.1744], ["Si", 0.0, 0.3333, 0.1744], ["C", 1.0, 0.5, 0.1888], ["C", 0.1667, 0.8333, 0.1888], ["C", 0.0, 0.0, 0.1888], ["C", 0.1667, 0.3333, 0.1888], ["C", 0.3333, 0.6667, 0.1888], ["C", 0.3333, 0.1667, 0.1888], ["C", 0.5, 0.5, 0.1888], ["C", 0.6667, 0.8333, 0.1888], ["C", 0.5, 1.0, 0.1888], ["C", 0.6667, 0.3333, 0.1888], ["C", 0.8333, 0.6667, 0.1888], ["C", 0.8333, 0.1667, 0.1888], ["Si", 1.0, 0.5, 0.2325], ["Si", 0.1667, 0.8333, 0.2325], ["Si", 0.0, 0.0, 0.2325], ["Si", 0.1667, 0.3333, 0.2325], ["Si", 0.3333, 0.6667, 0.2325], ["Si", 0.3333, 0.1667, 0.2325], ["Si", 0.5, 0.5, 0.2325], ["Si", 0.6667, 0.8333, 0.2325], ["Si", 0.5, 1.0, 0.2325], ["Si", 0.6667, 0.3333, 0.2325], ["Si", 0.8333, 0.6667, 0.2325], ["Si", 0.8333, 0.1667, 0.2325], ["C", 0.1667, 0.6667, 0.247], ["C", 0.3333, 0.0, 0.247], ["C", 0.1667, 0.1667, 0.247], ["C", 0.3333, 0.5, 0.247], ["C", 0.5, 0.8333, 0.247], ["C", 0.5, 0.3333, 0.247], ["C", 0.6667, 0.6667, 0.247], ["C", 0.8333, 0.0, 0.247], ["C", 0.6667, 0.1667, 0.247], ["C", 0.8333, 0.5, 0.247], ["C", 0.0, 0.8333, 0.247], ["C", 0.0, 0.3333, 0.247], ["H", 0.1667, 0.6667, 0.2717], ["H", 0.3333, 0.0, 0.2717], ["H", 0.1667, 0.1667, 0.2717], ["H", 0.3333, 0.5, 0.2717], ["H", 0.5, 0.8333, 0.2717], ["H", 0.5, 0.3333, 0.2717], ["H", 0.6667, 0.6667, 0.2717], ["H", 0.8333, 0.0, 0.2717], ["H", 0.6667, 0.1667, 0.2717], ["H", 0.8333, 0.5, 0.2717], ["H", 0.0, 0.8333, 0.2717], ["H", 0.0, 0.3333, 0.2717], ["O", 0.004, 0.5321, 0.6709], ["O", 0.0203, 0.6861, 0.7787], ["O", 0.9872, 0.8215, 0.9153], ["Hf", 0.8214, 0.8531, 0.9332], ["Ti", 0.8252, 0.8619, 0.6987], ["Hf", 0.9829, 0.2243, 0.703], ["O", 0.8852, 0.3741, 0.7886], ["O", 0.2876, 0.9383, 0.7891], ["O", 0.9679, 0.2247, 0.8379], ["O", 0.2994, 0.0105, 0.7197], ["O", 0.1478, 0.1693, 0.7201], ["O", 0.5813, 0.1991, 0.7939], ["O", 0.9763, 0.2896, 0.9045], ["O", 0.1812, 0.7015, 0.7251], ["O", 0.6499, 0.3123, 0.6695], ["O", 0.333, 0.0466, 0.9079], ["Ti", 0.0011, 0.6759, 0.6936], ["Hf", 0.2428, 0.1259, 0.8676], ["O", 0.9929, 0.5088, 0.9618], ["O", 0.3572, 0.6747, 0.9624], ["O", 0.3827, 0.4542, 0.7928], ["Hf", 0.0151, 0.5014, 0.7538], ["O", 0.8451, 0.6799, 0.9623], ["Hf", 0.8433, 0.6863, 0.7611], ["O", 0.8727, 0.4007, 0.856], ["Hf", 0.5033, 0.3493, 0.7982], ["Ti", 0.1543, 0.0224, 0.6997], ["O", 0.9301, 0.8656, 0.7896], ["Hf", 0.3155, 0.6131, 0.7154], ["O", 0.1071, 0.6748, 0.8987], ["Ti", 0.5697, 0.5064, 0.7094], ["O", 0.3293, 0.1543, 0.6711], ["O", 0.8196, 0.6908, 0.8552], ["O", 0.8022, 0.9669, 0.8995], ["Hf", 0.5051, 0.1598, 0.6979], ["O", 0.5636, 0.3492, 0.7231], ["Ti", 0.1763, 0.0105, 0.9371], ["O", 0.674, 0.1536, 0.9091], ["O", 0.4215, 0.2187, 0.8383], ["Ti", 0.1609, 0.3178, 0.913], ["O", 0.2344, 0.5581, 0.8454], ["O", 0.8919, 0.5687, 0.7284], ["Hf", 0.727, 0.1828, 0.7655], ["O", 0.8443, 0.5091, 0.9148], ["O", 0.515, 0.5018, 0.6699], ["Hf", 0.2476, 0.3179, 0.7574], ["Hf", 0.3445, 0.8923, 0.7492], ["O", 0.6879, 0.8347, 0.67], ["O", 0.072, 0.2187, 0.7816], ["Hf", 0.6916, 0.7676, 0.8643], ["O", 0.4087, 0.4937, 0.7281], ["O", 0.6785, 0.3251, 0.9624], ["O", 0.4097, 0.7428, 0.7547], ["O", 0.7125, 0.6928, 0.7252], ["Hf", 0.9144, 0.5881, 0.8722], ["O", 0.071, 0.672, 0.8381], ["O", 0.6642, 0.8243, 0.963], ["O", 0.1673, 0.5353, 0.7878], ["O", 0.359, 0.2255, 0.7687], ["O", 0.5474, 0.0607, 0.737], ["O", 0.1608, 0.3216, 0.9587], ["O", 0.8723, 0.2944, 0.7316], ["O", 0.8431, 0.1765, 0.6695], ["Hf", 0.0265, 0.426, 0.8253], ["Hf", 0.4654, 0.0468, 0.8266], ["O", 0.1281, 0.1112, 0.9109], ["O", 0.1492, 0.8393, 0.6704], ["O", 0.4087, 0.8272, 0.8261], ["Hf", 0.8263, 0.3178, 0.9357], ["O", 0.4942, 0.5078, 0.9618], ["O", 0.1412, 0.4281, 0.7296], ["O", 0.9959, 0.9868, 0.9628], ["Hf", 0.9317, 0.051, 0.8069], ["Hf", 0.8109, 0.1295, 0.8718], ["O", 0.2656, 0.9329, 0.8516], ["O", 0.8371, 0.1761, 0.9633], ["O", 0.7621, 0.0434, 0.7843], ["O", 0.3428, 0.6674, 0.672], ["O", 0.1458, 0.3317, 0.6711], ["Ti", 0.9953, 0.6702, 0.9367], ["O", 0.848, 0.678, 0.6706], ["O", 0.3046, 0.1412, 0.9634], ["O", 0.4988, 0.0083, 0.6702], ["Ti", 0.4856, 0.0134, 0.9196], ["O", 0.9985, 0.999, 0.6699], ["O", 0.6278, 0.092, 0.8521], ["Ti", 0.4633, 0.6242, 0.9364], ["O", 0.0921, 0.0239, 0.8346], ["O", 0.6353, 0.6928, 0.9093], ["Hf", 0.271, 0.7466, 0.8665], ["O", 0.7868, 0.9577, 0.8426], ["O", 0.5339, 0.6585, 0.8367], ["Hf", 0.3758, 0.6349, 0.8079], ["O", 0.1528, 0.8298, 0.9617], ["O", 0.4893, 0.9951, 0.9611], ["O", 0.3138, 0.5105, 0.9125], ["O", 0.2356, 0.3021, 0.8743], ["O", 0.8532, 0.0146, 0.7192], ["Hf", 0.0983, 0.8467, 0.8126], ["O", 0.6861, 0.5247, 0.7831], ["O", 0.9986, 0.8521, 0.718], ["O", 0.4339, 0.8475, 0.8985]]}, "definitions": "The barrier for holes is the channel's valence edge less the insulator's, and that for electrons is the insulator's conduction edge less the channel's. By our own rule, the glass's valence edge passes over one filled level for every 20 anions, which in oxides usually puts it 0.2 to 0.7 eV under the highest, and with nitrogen can put it further. Its conduction edge passes over up to as many empty levels that are spread over fewer than ten atoms.", "notes_on_the_results": {"known_limit": "Against 12 measured cases on GaN and SiC, ten of this method's conduction edges were within about 0.8 eV, as often high as low. MgO's was about 3 eV too low, and that of an oxide of Al and Ti 1.5 eV too high. So a change in the barrier for electrons between insulators was no better than predicting none. "}, "run_times": ["r²SCAN and HSE06 on the channel's crystal (8 atoms): 8 s on 16 vCPUs (Intel Xeon).", "melt, quench and vibrations of the glass with PET-MAD, 6 runs (99 atoms): 1,071 to 1,687 s each on 4 vCPUs (AMD EPYC, Intel Xeon).", "r²SCAN relaxation of the glass in the DFT code, 6 runs (99 atoms): 210 to 593 s each on 16 vCPUs (AMD EPYC).", "levels of the glass in the DFT code, once with HSE06 and twice with dielectric-dependent PBE0, 6 runs (99 atoms): 359 to 707 s each on 16 vCPUs (AMD EPYC, Intel Xeon).", "melt and quench of the insulator on the channel with PET-MAD, 10 runs (270 atoms): 765 to 1,961 s each on 16 vCPUs (AMD EPYC, Intel Xeon).", "r²SCAN relaxation of the stack in the DFT code, 10 runs (366 atoms): 201 to 482 s each on 16 vCPUs (AMD EPYC)."]}